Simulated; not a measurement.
{"formula": "CaNi4Sn", "space_group": "F-43m", "property": "electric field gradients and quadrupole couplings", "method": {"name": "r²SCAN", "program": "our DFT code", "known_error": "In our tests on 74 crystals, 83 quadrupole couplings of various elements lay typically 10% from the measured ones, and within 25% four times in five, though small ones can be far off."}, "notes": ["The gradients are for atoms at rest. Vzz is the tensor's principal value of largest size. A coupling is the size of eQVzz/h, for the isotope's tabulated quadrupole moment Q (Stone, IAEA, INDC(NDS)-0833, 2021).", "Spin–orbit coupling is left out, which can move the gradients at and beside Sn. In our tests it moved some heavy elements' by next to nothing, and Bi's in Bi₂Se₃ by over half.", "The gradient at Ni is less sure than the known error says. In our repeats of gradients over 0.3 × 10²¹ V/m² that passed our other checks, our DFT code's and VASP's sizes differed by over a quarter at 17 of 48 sites of Ni and 12 of 44 of Ir, against 4% of all others."], "structure": {"cell": {"a": 6.976}, "sites": [["Ca", "4a", 0, 0, 0], ["Ni", "16e", 0.6239, 0.6239, 0.6239], ["Sn", "4c", 0.25, 0.25, 0.25]], "relaxed_in": "r²SCAN", "starting_structure": "a calculated one from the Alexandria database"}, "values": {"sites": {"Ca": {"Vzz_1e21_V_per_m2": 0.0}, "Ni": {"Vzz_1e21_V_per_m2": -3.34, "asymmetry": 0.0, "Vzz_axis": "along ⟨111⟩", "isotope": "61Ni", "quadrupole_coupling_size_MHz": 13.1, "highest_NQR_line_MHz": 6.54}, "Sn": {"Vzz_1e21_V_per_m2": 0.0}}}, "ground_state": {"method": "r²SCAN", "program": "our DFT code", "energy_above_hull_meV_per_atom": 97, "magnetic_order": "none"}, "notes_on_the_results": {"notes": ["Among the atoms of Ni, Vzz lies along 4 different directions.", "By Löwdin's projections, Ni's d orbitals hold 8.89 electrons, and dxy + dx²−y² − (dxz + dyz)/2 − dz² is +0.11, with z along the axis of Vzz. These counts move charge from anions to cations, so they compare only between sites with like neighbours, and to about 0.03 electron. A positive imbalance makes Vzz more positive, but uneven p orbitals, which aren't counted, often outweigh it."]}, "run_times": {"this_property": ["Our DFT code, r²SCAN single point with electric field gradients, 2 runs (6 atoms): 21 s (13×13×13 k-mesh) and 37 s (17×17×17 k-mesh) on 4 vCPUs (AMD EPYC).", "Our DFT code, r²SCAN single point (6 atoms, 1,024 k-points): 12 s on 4 vCPUs (AMD EPYC).", "Together these used 4.7 vCPU-minutes."]}}